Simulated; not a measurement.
{"formula": "Mg2Rh3Te", "space_group": "P-3m1", "property": "relaxed structure and formation energy", "method": {"name": "r²SCAN", "program": "dft", "known_error": "On alloys and other crystals with few anions or none in our tests, it missed measured formation enthalpies by 0.05 eV per atom and volumes by 1.5% on average. Its competing phases and elements may have used any of our builds. Put on one zero, their energies agreed within 0.13 meV per atom in nine of ten, but about one magnetic run in fifty ended in another state."}, "notes": ["A learned potential took the relaxation's first steps, and DFT finished it. No distortion of lower symmetry was looked for, except any that an order of spins or orbitals brings, so the crystal may be unstable against one.", "The values with spin–orbit coupling rest on a further run, with no atom moved and the spins started along c. All the others leave it out.", "The hull is built from a list of measured and predicted phases of these elements, in the same method. Most of those were relaxed by a learned potential and then loosely by DFT, which in a few left the potential's cell as it was.", "In our tests the cohesive energies of 22 transition metals missed by 0.4 eV per atom on average, and a compound carries its elements' errors in proportion.", "The states at the Fermi level are averaged over about 0.1 eV.", "A label such as Rh1 counts that element's sites, in the structure's order.", "The formation energy is relative to hcp Mg, fcc Rh and trigonal Te.", "Our list of phases has no other structure of this formula, so none was compared.", "The magnetic orders were compared without spin–orbit coupling, which is strong on Rh, and can change which is lowest."], "caution": "Some of these results are doubtful; see the notes after them.", "values": {"formation_energy_eV_per_atom": -0.466, "energy_above_hull_meV_per_atom": 81, "cohesive_energy_eV_per_atom": 4.13, "band_gap_eV": 0.0, "states_at_fermi_level_per_eV_per_atom": 0.53, "unenhanced_sommerfeld_coefficient_mJ_per_K2_per_mol_of_atoms": 1.24, "density_g_per_cm3": 8.63, "volume_Å3_per_atom": 15.56, "magnetic_order": "ferromagnetic", "kind_of_order_is_decided_in_this_method": true, "net_moment_μB_per_formula_unit": 0.94, "formation_energy_with_spin_orbit_eV_per_atom": -0.456, "band_gap_with_spin_orbit_eV": 0.0, "dimensions_of_bonding": 3, "is_polar": false, "nearest_neighbours_Å": {"Mg–Rh": 2.67, "Rh–Te": 2.7}, "neighbours": {"Mg": "8 Rh at 2.67 to 2.79 Å, 3 Mg at 3.03 Å and 3 Te at 3.21 Å", "Rh1": "6 Mg at 2.70 Å, 2 Te at 2.70 Å and 6 Rh at 3.18 Å", "Rh2": "5 Mg (1 at 2.67, 1 at 2.74 and 3 at 2.79 Å), 3 Te at 2.71 Å and 6 Rh (3 at 3.07 and 3 at 3.18 Å)", "Te": "8 Rh (2 at 2.70 and 6 at 2.71 Å) and 6 Mg at 3.21 Å"}, "lowest_mixture_of_other_formulas": [{"formula": "MgRh7", "space_group": "Fm-3m", "share_of_atoms": 0.364, "formation_energy_eV_per_atom": -0.15, "structure_is_from": "Alexandria"}, {"formula": "Mg5Rh6Te", "space_group": "Cmmm", "share_of_atoms": 0.364, "formation_energy_eV_per_atom": -0.558, "structure_is_by_analogy": true}, {"formula": "MgTe", "space_group": "P6_3mc", "share_of_atoms": 0.273, "formation_energy_eV_per_atom": -1.061, "structure_is_from": "the Materials Project"}], "energy_above_that_mixture_meV_per_atom": 81}, "structure": {"cell": {"a": 4.464, "c": 5.409}, "sites": [["Mg", "2d", "1/3", "2/3", 0.1478], ["Rh", "1a", 0, 0, 0], ["Rh", "2d", "1/3", "2/3", 0.6549], ["Te", "1b", 0, 0, 0.5]], "relaxed_in": "r²SCAN", "before_relaxation": {"source": "a calculated one from the Open Quantum Materials Database", "space_group": "P-3m1", "cell": {"a": 4.491, "c": 5.449}, "sites": [["Mg", "2d", "1/3", "2/3", 0.149], ["Rh", "1a", 0, 0, 0], ["Rh", "2d", "1/3", "2/3", 0.6585], ["Te", "1b", 0, 0, 0.5]]}}, "notes_on_the_results": {"notes": ["Through its 3 Te, Mg shares a face with 1 Rh, edges with 3 Mg and 3 Rh, and corners with 9 Mg (Mg–Te–Mg 88 to 180°) and 15 Rh. Through its 2 Te, Rh1 shares corners with 12 Mg and 14 Rh (Rh–Te–Rh 72 to 180°). Through its 3 Te, Rh2 shares a face with 1 Mg, edges with 3 Mg and 3 Rh, and corners with 9 Mg and 15 Rh (Rh–Te–Rh 72 to 180°).", "The relaxed crystal is itself among the listed phases, one from OQMD.", "DFT often gives a metal weak moments that the real one lacks, so this one's may not be real.", "Its states at the Fermi level have no value with spin–orbit coupling, since the ground state and the further runs with it and without it don't all have the same net moment, which may or may not be the coupling's doing."]}, "run_times": {"relaxation_and_ground_state": ["The learned potential PET-MAD, first guess at the structure, which DFT may not use (6 atoms): 11 s on 4 vCPUs (AMD EPYC).", "r²SCAN single point, 11 runs: from 5 s (6 atoms, 5×5×5 k-mesh, spin-polarised) to 21 s (6 atoms, 972 k-points, spin-polarised) on 4 vCPUs (AMD EPYC), summing to 2.1 min.", "r²SCAN single point, 4 runs (12 atoms, spin-polarised, light settings): from 10 s to 16 s (both of those: 400 k-points) on 16 vCPUs (AMD EPYC), summing to 52 s.", "r²SCAN relaxation, 3 runs (6 atoms): from 10 s (525 k-points, spin-polarised, 5 steps) to 17 s (972 k-points, spin-polarised, 4 steps) on 16 vCPUs (AMD EPYC), summing to 37 s.", "r²SCAN single point with band energies (6 atoms, 972 k-points, bands at 231 k-points, spin-polarised): 14 s on 16 vCPUs (AMD EPYC).", "r²SCAN single point with density of states (6 atoms, 243 k-points, 1,944-point k-mesh for the density of states, spin-polarised): 11 s on 16 vCPUs (AMD EPYC).", "r²SCAN+SOC single point with density of states (6 atoms, 243 k-points, 1,944-point k-mesh for the density of states): 21 s on 16 vCPUs (AMD EPYC).", "Together these used 45 vCPU-minutes."]}}